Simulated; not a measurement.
{"formula": "Na3Ce2ThS6", "space_group": "C2/m", "property": "band gap", "method": {"name": "HSE06, without phonons or spin–orbit coupling", "program": "dft", "known_error": "In our tests HSE06 left no gap in two magnets that are measured to have one of about 1 eV or more."}, "notes": ["The calculation keeps the crystal's symmetry, so it could miss a gap that needs orbitals or charges to order, or atoms to pair.", "The remaining notes are on the crystal's structure and ground state.", "r²SCAN leaves the 4f electron of trivalent Ce at the Fermi level, which can make an insulator a metal. A partly filled 4f shell has several states in r²SCAN, and a calculation can end in one that is up to 0.1 eV per atom above the lowest.", "r²SCAN can give a metal moments that are too large, or that the real one lacks, and can choose the wrong order."], "caution": "The crystal's structure or ground state is in some doubt; see the notes after the results.", "values": {"band_gap_eV": 0.0}, "structure": {"cell": {"a": 7.159, "b": 12.403, "c": 7.073, "beta": 109.74}, "sites": [["Na", "2a", 0, 0, 0], ["Na", "4g", 0, 0.3322, 0], ["Ce", "4h", 0, 0.1667, 0.5], ["Th", "2d", 0, 0.5, 0.5], ["S", "4i", 0.2539, 0, 0.7373], ["S", "8j", 0.2424, 0.3375, 0.739]], "relaxed_in": "r²SCAN", "starting_structure": "a calculated one from the Alexandria database"}, "ground_state": {"method": "r²SCAN", "program": "dft", "energy_above_hull_meV_per_atom": 32, "band_gap_eV": 0.0, "band_gap_with_spin_orbit_eV": 0.0, "magnetic_order": "antiferromagnetic", "kind_of_order_is_decided_in_this_method": false}, "notes_on_the_results": {"notes": ["The remaining notes are on the crystal's structure and ground state.", "The magnetic order is undecided, since the lowest states are too close to rank with confidence.", "The ground state's Fermi level lies about 0.3 eV above a gap of about 0.4 eV, with 2 electrons between them for every 24 atoms."]}, "run_times": {"this_property": ["HSE06 single point with band energies, 2 runs (24 atoms, 30 k-points, bands at 9 k-points, spin-polarised): 15 to 28 min each on 32 vCPUs (Intel Xeon).", "PBEsol+U single point, 2 runs (24 atoms, 4 k-points, spin-polarised): 33 s to 1.9 min each on 4 vCPUs (Intel Xeon).", "PBEsol+U search for the lowest filling of the orbitals (24 atoms, 4 k-points, spin-polarised, light settings): 3.2 min on 4 vCPUs (Intel Xeon).", "Together these used 23 vCPU-hours."]}}